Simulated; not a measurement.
{"formula": "SrPt3Rh4O12", "space_group": "Im-3", "property": "magnetic ordering temperature, exchange couplings and magnons", "method": {"name": "r²SCAN linear response, with a classical Monte Carlo", "program": "The DFT code and UppASD 6.0.2"}, "notes": ["These values belong to the calculated collinear order, which may well not be the real one, and another order would have others.", "The spins are turned slightly, with all the electrons free to relax, and the energy is mapped on E = −Σ J e·e over pairs of unit vectors, so a positive J favours parallel spins.", "The Curie–Weiss temperature is much rougher than an ordering temperature, and can have the wrong sign where couplings compete.", "A coupling's neighbours are the number of such pairs that an atom of its first site has, on average.", "The values leave out spin–orbit coupling.", "The remaining notes are on the crystal's structure and ground state.", "Without a U, r²SCAN can turn an insulating oxide or halide with moments into a metal.", "r²SCAN can give a metal moments that are too large, or that the real one lacks, and can choose the wrong order."], "caution": "Some of these results are doubtful; see the notes after them.", "structure": {"cell": {"a": 7.598}, "sites": [["Sr", "2a", 0, 0, 0], ["Pt", "6b", 0, 0.5, 0.5], ["Rh", "8c", 0.25, 0.25, 0.25], ["O", "24g", 0, 0.1736, 0.3096]], "relaxed_in": "r²SCAN", "starting_structure": "a calculated one from the Alexandria database"}, "values": {"curie_temperature_K": 64, "mean_field_temperature_K": 75, "curie_weiss_temperature_K": 75, "model_keeps_the_order": true, "magnon_bandwidth_meV": 96, "spin_wave_stiffness_meV_Å2": 378, "exchange_stiffness_pJ_per_m": 1.1, "mean_spins_with_what_they_induce_μB": {"Pt": 0.55}, "chief_couplings": [{"pair": "Pt–Pt", "distance_Å": 3.8, "neighbours": 4, "J_meV": 2.18}, {"pair": "Pt–Pt", "distance_Å": 5.37, "neighbours": 8, "J_meV": 0.47}, {"pair": "Pt–Pt", "distance_Å": 6.58, "neighbours": 8, "J_meV": 0.2}, {"pair": "Pt–Pt", "distance_Å": 7.6, "neighbours": 2, "J_meV": 1.06}, {"pair": "Pt–Pt", "distance_Å": 7.6, "neighbours": 4, "J_meV": 0.08}, {"pair": "Pt–Pt", "distance_Å": 8.5, "neighbours": 8, "J_meV": 0.21}, {"pair": "Pt–Pt", "distance_Å": 8.5, "neighbours": 8, "J_meV": 0.13}, {"pair": "Pt–Pt", "distance_Å": 9.31, "neighbours": 16, "J_meV": 0.07}, {"pair": "Pt–Pt", "distance_Å": 11.4, "neighbours": 4, "J_meV": -0.2}, {"pair": "Pt–Pt", "distance_Å": 11.4, "neighbours": 16, "J_meV": -0.02}]}, "ground_state": {"method": "r²SCAN", "program": "dft", "energy_above_hull_meV_per_atom": 41, "magnetic_order": "ferromagnetic"}, "notes_on_the_results": {"notes": ["No d or f shell in it has a moment of over 0.25 μB, so the model takes the atoms with the largest moments for its spins. Such moments needn't act as rigid spins, so its temperatures may be far off.", "An oxide or a halide without a gap is often a false metal, whose couplings can be far from the real crystal's.", "In this calculation it is a metal.", "All of one atom's couplings add up to: Pt +19.3 meV. The model fades them out between 12 and 24 Å, and each sum is of the faded ones, though the chief couplings are given whole.", "In the model this order is stable against every small turn, so no spiral, canting or other order lies lower.", "Moments this small change their size as they turn, which the model leaves out, so the temperatures may be wrong by a factor of two or more.", "The magnons are from linear spin-wave theory without anisotropy. The higher magnons would be broadened by the electrons' spin flips. The model holds these small moments at a fixed size, so its magnons may be far off.", "The response is on a k-mesh of 512 points, with a smearing of 0.1 eV.", "A metal's distant couplings converge slowly. In our test on 142 metals of up to 16 atoms, by the force theorem, a k-mesh 1.5 times as fine, with the couplings faded out by 36 Å, changed the mean-field temperature by a median 1%. It changed those stiffnesses and magnon speeds that we would give as values by a median 3%, and one in ten by over 14%, and it reversed the order's stability against small turns in 9 of the metals."]}, "run_times": {"this_property": ["r²SCAN single point (20 atoms, 4×4×4 k-mesh, spin-polarised, light settings): 13 s on 4 vCPUs (Intel Xeon).", "r²SCAN single point with exchange couplings (20 atoms, 8×8×8 k-mesh, spin-polarised): 21 min on 8 vCPUs (Intel Xeon).", "UppASD, classical Heisenberg Monte Carlo temperature scan with the model's ground state and spin waves (3 spins and 1,149 couplings per cell, supercells of some thousands of spins): 3.5 min on 2 vCPUs (Intel Xeon).", "Together these used 2.9 vCPU-hours."]}}